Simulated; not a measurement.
{"formula": "Cd4OS3", "space_group": "Pmn2_1", "property": "Seebeck coefficient against doping and temperature", "of": {"carriers": "holes"}, "method": {"name": "Boltzmann equation at a constant relaxation time, on r²SCAN's bands with spin–orbit coupling", "program": "The DFT code and BoltzTraP2 26.3.1", "known_error": "In our only tests with gaps over 1 eV in r²SCAN, on three oxides and TiCoSb, whose gaps reach 2.2 eV, it fell short of all 14 measured coefficients, typically by a third. Our checks add no k-points between the lines that a note describes, so a value can occasionally be off by several times what they show, above all where many bands cross near an edge, as in a supercell."}, "notes": ["Each mass is that of one parabolic band with as many holes and the same conductivity or Seebeck coefficient.", "The values without an axis are for grains of all orientations side by side.", "While one sign of carrier conducts, the coefficient depends on how the relaxation time changes with energy, and not on its length. The second set of values has scattering in proportion to the density of states, which in doped crystals missed measurements by more, nearly always falling short, and sometimes had the wrong sign.", "Doping only moves the Fermi level in the static crystal's bands, which is crude at 10²¹ per cm³. Phonon drag and polarons are left out, and whether the crystal can be so doped or so heated isn't calculated.", "The remaining notes are on the crystal's structure and ground state.", "The gap of an oxide of Zn, Cd, In or tetravalent Sn in r²SCAN is often half the real one."], "caution": "Some of these results are doubtful; see the notes after them.", "structure": {"cell": {"a": 8.03, "b": 6.96, "c": 6.507}, "sites": [["Cd", "2a", 0, 0.1262, 0], ["Cd", "2a", 0, 0.8214, 0.4485], ["Cd", "4b", 0.2285, 0.6793, 0.0023], ["O", "2a", 0, 0.8263, 0.1096], ["S", "2a", 0, 0.1543, 0.6091], ["S", "4b", 0.2465, 0.3294, 0.1117]], "relaxed_in": "r²SCAN", "starting_structure": "a calculated one from the Alexandria database"}, "values": {"net_doping_per_cm3": [1e+18, 1e+19, 1e+20, 1e+21], "seebeck_coefficient_microvolt_per_K": {"300 K": [550, 356, 189, 84], "600 K": [691, 493, 303, 141], "900 K": [731, 558, 363, 181]}, "seebeck_coefficient_with_scattering_by_density_of_states_microvolt_per_K": {"300 K": [456, 262, null, 43], "600 K": [586, 389, 204, 79], "900 K": [null, 452, 273, 113]}, "seebeck_coefficient_by_axis_microvolt_per_K": {"a": {"300 K": [null, null, 162, 77], "600 K": [666, 469, 281, 132], "900 K": [722, 543, 348, 174]}, "b": {"300 K": [598, 402, 219, 85], "600 K": [709, 511, 316, 141], "900 K": [733, 563, 366, 178]}, "c": {"300 K": [593, 398, 220, 92], "600 K": [720, 522, 328, 154], "900 K": [743, 579, 382, 194]}}, "conductivity_over_relaxation_time_1e18_per_ohm_m_s": {"300 K": [0.023, 0.22, 2.0, 16], "600 K": [0.018, 0.18, 1.7, 16], "900 K": [0.016, 0.16, 1.5, 14]}, "conductivity_over_relaxation_time_by_axis_1e18_per_ohm_m_s": {"a": {"300 K": [null, null, 3.1, 20], "600 K": [0.026, 0.25, 2.4, 19], "900 K": [0.021, 0.2, 2.0, 17]}, "b": {"300 K": [0.015, 0.15, 1.5, 15], "600 K": [0.015, 0.15, 1.5, 14], "900 K": [0.014, 0.14, 1.4, 13]}, "c": {"300 K": [0.012, 0.12, 1.2, 13], "600 K": [0.013, 0.13, 1.3, 13], "900 K": [0.013, 0.13, 1.3, 12]}}, "undoped_seebeck_coefficient_microvolt_per_K": {"600 K": -774, "900 K": -518}, "undoped_seebeck_coefficient_with_scattering_by_density_of_states_microvolt_per_K": {"600 K": -935, "900 K": -609}, "undoped_seebeck_coefficient_by_axis_microvolt_per_K": {"a": {"600 K": -681, "900 K": -471}, "b": {"600 K": -802, "900 K": -532}, "c": {"600 K": -838, "900 K": -551}}, "undoped_conductivity_over_relaxation_time_1e18_per_ohm_m_s": {"600 K": 8.8e-05, "900 K": 0.0068}, "undoped_conductivity_over_relaxation_time_by_axis_1e18_per_ohm_m_s": {"a": {"600 K": 8.9e-05, "900 K": 0.0067}, "b": {"600 K": 8.6e-05, "900 K": 0.0066}, "c": {"600 K": 9e-05, "900 K": 0.007}}, "undoped_carriers_of_each_sign_per_cm3": {"600 K": 470000000000000.0, "900 K": 4e+16}, "fermi_level_below_the_valence_band_top_eV": {"300 K": [-0.1, -0.04, 0.03, 0.16], "600 K": [-0.27, -0.15, -0.03, 0.14], "900 K": [-0.47, -0.29, -0.11, 0.1]}, "conductivity_mass_in_electron_masses": {"300 K": [1.2, 1.3, 1.4, 1.7], "600 K": [1.6, 1.6, 1.6, 1.8], "900 K": [1.8, 1.8, 1.8, 2.0]}, "seebeck_mass_in_electron_masses": {"300 K": [1.5, 1.6, 1.9, 2.9], "600 K": [2.3, 2.3, 2.4, 2.8], "900 K": [2.6, 2.6, 2.6, 2.7]}, "highest_power_factor_over_relaxation_time_1e10_W_per_m_K2_s": {"300 K": 11, "600 K": 31, "900 K": 47}, "doping_at_that_power_factor_per_cm3": {"300 K": 1e+21, "600 K": 1e+21, "900 K": 1e+21}, "seebeck_coefficient_at_that_power_factor_microvolt_per_K": {"300 K": 84, "600 K": 141, "900 K": 181}, "with_a_coefficient_of_at_least_100_microvolt_per_K": {"highest_power_factor_over_relaxation_time_1e10_W_per_m_K2_s": {"300 K": 11}, "doping_at_that_power_factor_per_cm3": {"300 K": 7e+20}, "seebeck_coefficient_at_that_power_factor_microvolt_per_K": {"300 K": 100}}, "gap_of_these_bands_eV": 1.14}, "ground_state": {"method": "r²SCAN", "program": "dft", "energy_above_hull_meV_per_atom": 37, "magnetic_order": "none"}, "notes_on_the_results": {"notes": ["The undoped crystal's own electrons and holes change the coefficient by 10 μV/K or more up to 10¹⁸ per cm³ at 900 K, and the second set's often at heavier doping and lower temperature too. Those values hang on the gap, and on giving electrons and holes the same relaxation time. r²SCAN usually makes a gap too narrow. HSE06 gives these bands a gap of 1.77 eV.", "The bands have a gap of 1.14 eV, against a gap of 1.14 eV without spin–orbit coupling.", "Within 0.3 eV of their top, the valence bands have maxima at Γ (one valley), at Γ (one valley, 0.06 eV lower), at Γ (one valley, 0.11 eV lower) and at the zone-boundary point k = (0, 0.5, 0) (one valley, in one spin–orbit branch, 0.30 eV lower). Here k is in the reciprocal axes of the conventional cell. Valleys with a barrier of under 15 meV between them count as one. Where the coupling parts the spins, a valley that is named for a point may lie beside it. Where two bands cross, the interpolation can make the crossing look like a valley.", "The sums count the calculated bands' states within 1.2 eV of the band edges, with BoltzTraP2's limit on the Fermi function's argument (fd._FD_XMAX) set to 60. For the second set, our script finds the mean squared velocity at each energy in bins of 0.005 meV, on up to eight randomly shifted k-meshes.", "BoltzTraP2 interpolated the bands from 363 k-points that symmetry leaves distinct, and misses further points near the edges by about 1 meV. The crystal's lattice planes lie up to 8.0 Å apart, so each k-point near a band edge was put on a line of 12 across the zone, at right angles to those planes. As a check, the sums were repeated with lines of half as many, and with a Fourier series that is smoother from one line to the next, each time with other random shifts. That changes the given tables of Seebeck coefficients and conductivities by 5% or less, with a coefficient's size taken as at least 86 μV/K and at most 500. Any that it changes by over 5%, or doesn't give, is null, as is an axis's coefficient wherever its conductivity is. So is any mass or power factor that rests on one, or itself changes by over 10%, or whose best doping isn't settled.", "The undoped values hang on the gap, and the coefficient above all on the assumption that electrons and holes have the same relaxation time. At 600 and 900 K they hold only for a perfect crystal, since a real one's defects can outnumber so few carriers. At 300 K so few carriers cross the gap that they aren't given.", "The highest power factor is sought among the dopings of 10¹⁷ to 10²¹ per cm³ that give the coefficient the carriers' own sign, and leave the Fermi level within 0.5 eV of the gap. At 300, 600 and 900 K it is still rising at one of those limits. At 300 K its coefficient is under 100 μV/K in size, so the carriers' own conduction of heat would leave a poor thermoelectric."]}, "run_times": {"this_property": ["r²SCAN+SOC single point with band energies, 4 runs (16 atoms, 36 k-points): from 51 s (bands at 9 k-points) to 1.9 min (bands at 53 k-points) on 16 vCPUs (Intel Xeon), summing to 4.8 min.", "r²SCAN+SOC single point with band energies, 2 runs (16 atoms, 36 k-points, bands at 140 k-points): 2.2 to 6.6 min each on 16 vCPUs (Intel Xeon).", "BoltzTraP2, band interpolation and Boltzmann transport, 3 runs (16 atoms, 22 bands): from 25 s (363 irreducible k-points) to 37 s (240 irreducible k-points) on 4 vCPUs (AMD EPYC), summing to 94 s.", "BoltzTraP2, band interpolation and search for valleys (16 atoms, 22 bands, 89 irreducible k-points): 8 s on 4 vCPUs (AMD EPYC).", "Together these used 3.7 vCPU-hours."]}}